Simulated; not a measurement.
{"formula": "Ag2Fe(BO3)2", "space_group": "P-1", "property": "electric field gradients and quadrupole couplings", "method": {"name": "r²SCAN+U (U = 2.5 eV on Fe)", "program": "dft", "known_error": "In our tests on 74 crystals, none a known magnet or with a U, 83 quadrupole couplings lay typically 10% from the measured ones, but small ones can be far off, and in four salts with nearly degenerate d orbitals Fe's Mössbauer splittings were mostly 1.6 to 3 times too large."}, "notes": ["The gradients are for atoms at rest. Vzz is the tensor's principal value of largest size. A coupling is the size of eQVzz/h, for the isotope's tabulated quadrupole moment Q (Stone, IAEA, INDC(NDS)-0833, 2021). A site's number counts its element's sites in the structure's order.", "The gradients are those of the magnetic state, whose order, uneven filling of the orbitals or slight distortion can give a site a gradient or an asymmetry that the structure's symmetry forbids. Where it makes a site's atoms differ, the largest is given. An NQR line leaves out the hyperfine field of that order, which would split it.", "The remaining notes are on the crystal's structure and ground state.", "r²SCAN+U can choose the wrong magnetic order, or give one to a crystal that really has none."], "caution": "Some of these results are doubtful; see the notes after them.", "values": {"sites": {"Ag": {"Vzz_1e21_V_per_m2": -5.06, "asymmetry": 0.95}, "Fe": {"Vzz_1e21_V_per_m2": 3.35, "asymmetry": 0.95}, "B": {"Vzz_1e21_V_per_m2": 2.69, "asymmetry": 0.16, "Vzz_axis": "at 88° to its shortest bond (to O)", "isotope": "11B", "quadrupole_coupling_size_MHz": 2.64, "highest_NQR_line_MHz": 1.33}, "O1": {"Vzz_1e21_V_per_m2": -6.13, "asymmetry": 0.7, "isotope": "17O", "quadrupole_coupling_size_MHz": 3.79, "highest_NQR_line_MHz": 1.05}, "O2": {"Vzz_1e21_V_per_m2": -6.12, "asymmetry": 0.37, "isotope": "17O", "quadrupole_coupling_size_MHz": 3.79, "highest_NQR_line_MHz": 1.11}, "O3": {"Vzz_1e21_V_per_m2": -4.51, "asymmetry": 0.58, "isotope": "17O", "quadrupole_coupling_size_MHz": 2.79, "highest_NQR_line_MHz": 0.792}}}, "structure": {"cell": {"a": 4.932, "b": 4.993, "c": 5.993, "alpha": 87.17, "beta": 68.37, "gamma": 60.77}, "sites": [["Ag", "2i", 0.4159, 0.7672, 0.4117], ["Fe", "1a", 0, 0, 0], ["B", "2i", 0.223, 0.3821, 0.211], ["O", "2i", 0.0028, 0.6888, 0.8046], ["O", "2i", 0.1675, 0.6805, 0.2107], ["O", "2i", 0.4918, 0.8471, 0.7545]], "relaxed_in": "r²SCAN+U (U = 2.5 eV on Fe)", "starting_structure": "a calculated one from the Open Quantum Materials Database"}, "ground_state": {"method": "r²SCAN+U", "program": "dft", "energy_above_hull_meV_per_atom": 69, "magnetic_order": "antiferromagnetic"}, "notes_on_the_results": {"notes": ["By Löwdin's projections, B's p orbital along the axis of Vzz holds 0.54 electrons, and the two across it 0.64 each on average. These counts move charge from anions to cations, so they compare only between sites with like neighbours, and to about 0.03 electron. In our tests an imbalance of under 0.2 electron followed the gradient poorly.", "At Ag, Fe, O1, O2 and O3, a coarser mesh of k-points may change the gradient by up to a quarter, or by 0.04 × 10²¹ V/m² where it is small.", "Where the asymmetry is near 1, Vzz's sign and axis say little.", "The remaining notes are on the crystal's structure and ground state.", "The crystal's relaxation began in space group C2/m with 11 atoms in the primitive cell, and didn't keep that symmetry.", "Against the structure on which the magnetic orders were first compared, the lowest one's relaxation strains the crystal by up to 5.9% and shifts atoms by up to 0.54 Å.", "The electrons with a U may settle in several states, and this is the lowest that a search found in this cell.", "The crystal comes out as a metal with its U, which suits insulators: a U favours moments, and an order of charges or orbitals that would open a gap can be missed."]}, "run_times": {"this_property": ["r²SCAN+U single point with electric field gradients, 2 runs (22 atoms, spin-polarised): 63 s (400 k-points) and 2.0 min (880 k-points) on 16 vCPUs (AMD EPYC).", "r²SCAN+U single point (22 atoms, 400 k-points, spin-polarised): 83 s on 16 vCPUs (AMD EPYC).", "Together these used 70 vCPU-minutes."]}}